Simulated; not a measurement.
{"formula": "AgCuInGaTe4", "space_group": "I-4", "property": "point defect", "of": {"defect": "Sn on In's site"}, "method": {"name": "r²SCAN+rVV10 supercell at one k-point, searched from several starting structures in PBEsol, corrected for its size, and set against HSE06's band edges", "program": "VASP 6.6.1, with our DFT code for the band edges and the permittivity, and pydefect 0.10.1 for the correction", "known_error": "Twenty donors' levels were 0.15 eV from measured ones on average, but the seven deeper than 0.1 eV were 0.4 off and the worst 1.4; formation energies were 0.5 eV off for Schottky and Frenkel pairs, nearly all in halides, and a like calculation of neutral oxygen vacancies was 0.8 eV off."}, "notes": ["Charges from +1 to −1 were calculated, in a supercell of 48 atoms whose images lie 11.6 Å apart. There, at one mean-value k-point, away from Γ, VASP relaxed eleven defect structures with PBEsol, and then, with r²SCAN+rVV10, the best at each charge that the defect held. A relaxation stops, often at its first step in the second functional, once it is predicted to gain under 4 meV more in the first or 8 meV in the second, and that gain is counted. One that runs out of steps may have up to 50 meV left. The size correction (after Kumagai and Oba) uses a static permittivity of 12.8 to 13.4 by axis.", "The remaining notes are on the crystal's structure and ground state.", "r²SCAN+rVV10 puts Cu's and Ag's filled d levels too high, so such a compound's gap is typically 0.6 to 1.1 eV too narrow, and can close.", "With spin–orbit coupling a gap in r²SCAN+rVV10 is usually too narrow, so it needn't be nearer the real one than the gap without."], "caution": "Some of these results are doubtful; see the notes after them.", "structure": {"cell": {"a": 6.256, "c": 12.25}, "sites": [["Ag", "2a", 0, 0, 0], ["Cu", "2c", 0, 0.5, 0.25], ["In", "2d", 0, 0.5, 0.75], ["Ga", "2b", 0, 0, 0.5], ["Te", "8g", 0.2241, 0.2581, 0.3744]], "relaxed_in": "r²SCAN+rVV10", "starting_structure": "a calculated one from the Materials Project"}, "values": {"host_band_gap_eV": 1.1, "stable_charges": [1, 0, -1], "transition_levels": [{"charges": "+1/0", "above_valence_band_eV": 0.68, "below_conduction_band_eV": 0.43}, {"charges": "0/-1", "above_valence_band_eV": 1.01, "below_conduction_band_eV": 0.09}], "formation_energy_with_fermi_level_at_valence_band_top_eV": {"+1": 0.1, "0": 0.78, "-1": 1.79}, "formation_energy_with_fermi_level_in_mid_gap_eV": 0.66, "growth_for_these_energies": {"favours_the_defect": "most", "chemical_potentials_from_elements_at_0_K_eV": {"Sn": -0.3, "In": -0.77}, "in_equilibrium_with": ["the phases into which the crystal would decompose, in its place", "solid AgInTe₂ from the Materials Project", "solid AgSnTe₂ (structure by analogy)"]}, "unpaired_electrons": {"+1": 0, "0": 1, "-1": 0}, "capture_of_a_carrier": {"charge_before": 0, "captures": "hole", "zero_phonon_line_eV": 0.68, "relaxation_energy_eV": 0.15, "mean_phonon_energy_meV": 15, "huang_rhys_factor": 10.0, "classical_barrier_to_nonradiative_capture_eV": 0.45, "emission_peak_if_radiative_eV": 0.52, "emission_width_at_300_K_eV": 0.21}}, "ground_state": {"method": "r²SCAN+rVV10", "program": "our DFT code", "energy_above_hull_meV_per_atom": 5, "magnetic_order": "none"}, "notes_on_the_results": {"notes": ["Aligned by the mean electrostatic potential, HSE06's valence-band top lies 0.35 eV below r²SCAN+rVV10's, and its conduction-band bottom 0.18 eV above r²SCAN+rVV10's, whose gap is 0.57 eV with the supercell's settings. These values leave out spin–orbit coupling, which narrows the ground state's gap by 0.18 eV. Unless it is said below, a deep level stays put while those edges move, so its depth changes by that edge's shift.", "At a charge of +1, it has 4 Te at 2.82 Å, where In had 4 Te at 2.81 Å. At a charge of 0, with one unpaired electron and 74% of the atoms' spin on one Sn and four Te, it has 4 Te at 2.91 Å, where In had 4 Te at 2.81 Å. At a charge of −1, it has 4 Te at 3.00 to 3.08 Å, where In had 4 Te at 2.81 Å, and lies 0.3 Å off the site.", "These energies put the crystal 5 meV per atom above its competing phases of other formulas, which is within the functional's error, so it is taken as level with them, which narrows the chemical potentials' range or fixes them.", "At a charge of 0 the defect can capture a hole from the valence-band top, which frees 0.68 eV. The atoms then move, by 2.9 amu^½ Å in mass-weighted distance, and give 0.15 eV to phonons, so the emission peaks at 0.52 eV. By the forces that set off that motion, the phonons' mean energy is 15 meV, and so the Huang–Rhys factor is 10. That makes the band 0.11 eV wide at half its height in the cold, and 0.21 eV at 300 K. The two states' parabolas cross 0.45 eV up, which is the classical barrier to capture without light. Any error in HSE06's gap passes into these energies. Stiff modes rule the phonons' mean energy, so the Huang–Rhys factor is a lower bound. In our tests in GaN, this method's emission peaks were 0.15 to 0.9 eV too low.", "Not every starting structure settled in the search for a distortion that traps an electron at a charge of +1, so a lower state at a charge of 0 may have been missed.", "The level (0/−1) lies inside r²SCAN's own conduction band, and would leave the gap if it moved with that edge to HSE06's. The level (0/−1) lies so near the conduction-band bottom that the charge −1 may not be stable. Only the nearest neighbours are listed, so longer bonds may be left out."]}, "run_times": {"this_property": ["Our DFT code, r²SCAN single point, 2 runs (8 atoms): 13 s (36 k-points) and 27 s (144 k-points) on 4 vCPUs (Intel Xeon Platinum 8488C).", "Our DFT code, r²SCAN single point with band energies, 3 runs (8 atoms): from 14 s (5×5×5 k-mesh, bands at 3 k-points) to 46 s (75 k-points, bands at 4 k-points) on 4 vCPUs, summing to 1.7 min.", "Our DFT code, HSE06 single point with band energies (8 atoms, 75 k-points, bands at 1 k-point): 69 s on 16 vCPUs (Intel Xeon).", "Our DFT code, r²SCAN DFPT Γ-point phonons, permittivity and Born charges with their ground state (8 atoms, 144 k-points, further k-points of its own for the field's response): 2.8 min on 16 vCPUs (Intel Xeon).", "pydefect, finite-size charge corrections, 12 runs: 2 to 4 s each on 4 vCPUs (AMD EPYC), summing to 37 s.", "Its runs, timed or not, include those on the perfect crystal, and any on an element, but not those behind its hull of competing phases."]}}